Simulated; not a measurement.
{"series": "Sn through openings in monolayer 1H-MoTe₂", "what_changes": "the opening", "about": "These values are gathered from the members' own records, and the series may have further members that aren't given here. A pair of members is compared in the methods that have both. The methods disagree on it if two put it in opposite orders, each by more than any stated margin, and it's otherwise too close to tell if one is within that margin. Signs are counted likewise. A percentage is null where the mean size is within the margin. Agreement between methods doesn't show that they're right.", "quantities": [{"quantity": "the barrier for one neutral atom to pass through, from where it lands on the upper face (0 where it falls into the opening; a low one can hide a deep trap, as it leaves out the energy to get away), in eV", "methods_and_checks": ["Plane-wave PAW DFT in our DFT code, on a neutral, free-standing sheet. r²SCAN+rVV10 (in TaS₂ and NbS₂, rev-vdW-DF2) relaxed the minima and paths, which the learned potential PET-MAD-S 1.6 proposed, and the other functionals are single points at its structures. The barriers are unchecked, as we found no measured one for a metal's passage through a known opening. Against related measurements, mostly on supported sheets or bulk crystals, r²SCAN+rVV10 missed two of our marks. Taking a top under the free atom's energy plus 0.3 eV as passable, it gave 4 of 5 reported outcomes (3 of them inferred with DFT's help), but not the only one that was blocked, Au at bilayer silica. For K on graphene it gave a binding 46% (0.46 eV) stronger, and a height just over 7% lower, than those on graphite, against marks of 25% and 7%. It met our marks on 6 bond lengths in graphene's holes (1.2% off on average; 4 are EXAFS fits of N-doped carbon powders) and on adatoms' sites and magnetism (5 of 6 right, but not Co's site). The search can miss a lower path or minimum. A second one, with other random starts and twice the effort, moved 5 of 58 random cases' barriers by over 0.1 eV: one down by 0.4 eV (53%), and four up by 8 to 14%. Another learned potential led DFT to a barrier over 0.1 eV lower in 2 of 27 (by 4 to 5%), and to such a deeper minimum in 1 of 28 (by 7% of its binding). Cells about twice as large moved 10 barriers by 0.05 eV on average (1.5% of their mean, but 45% of the smallest), and their binding energies by up to 7%, though the cases that depend most on the k-mesh weren't among them. In 4 cases VASP, on the same structures, differed by up to 0.02 eV in the barrier (at most 8%) and up to 0.13 eV in the binding energy (29% of that one)."], "members": [{"member": "O in place of one Te of the upper face", "note": "On the way from below the atom meets a trap, out of which it has to climb about 2.3 eV in r²SCAN+rVV10, more than the barrier from that side. In r²SCAN+rVV10 the cell's moment is 2 μB at the upper landing and 0 at the top, so the barrier assumes that the spin changes freely on the way.", "r²SCAN+rVV10": 2.45, "HSE06+rVV10": 2.73, "rev-vdW-DF2": 2.32, "RPBE": 1.78}, {"member": "no defect", "note": "A trap lies on the path, out of which the atom has to climb about 2.5 eV in r²SCAN+rVV10, more than the barrier from above. In r²SCAN+rVV10 the cell's moment is 2 μB at the upper landing and 0 at the top, so the barrier assumes that the spin changes freely on the way. The top is a crossing of two electronic states, and not a smooth saddle. Other functionals would put that crossing elsewhere, so their single points there are probably too low.", "r²SCAN+rVV10": 2.36, "HSE06+rVV10": 2.02, "rev-vdW-DF2": 2.42, "RPBE": 2.53}, {"member": "one Mo vacancy", "note": "A trap lies on the path, out of which the atom has to climb about 2.0 eV in r²SCAN+rVV10, more than the barrier from above. In r²SCAN+rVV10 the opening holds the atom 3.0 eV more tightly than the perfect sheet does, so getting away costs more than passing.", "r²SCAN+rVV10": 0.54, "HSE06+rVV10": 0.26, "rev-vdW-DF2": 0.63, "RPBE": 0.76}, {"member": "one Te vacancy in the upper face", "note": "In r²SCAN+rVV10 the cell's moment is 2 μB at the upper landing and 0 at the top, so the barrier assumes that the spin changes freely on the way.", "r²SCAN+rVV10": 4.43, "HSE06+rVV10": 4.34, "rev-vdW-DF2": 4.29, "RPBE": 4.26}, {"member": "two Te vacancies, one in each face and as close as they can be", "note": "In r²SCAN+rVV10 the opening holds the atom 1.9 eV more tightly than the perfect sheet does, so getting away costs more than passing.", "r²SCAN+rVV10": 0.52, "HSE06+rVV10": 0.41, "rev-vdW-DF2": 0.62, "RPBE": 0.62}], "agreement": {"margin": 0.1, "all methods": {"on_each_member's_sign": {"agree": 5, "disagree": 0}, "on_each_pair's_order": {"agree": 8, "disagree": 2}}, "HSE06+rVV10 against r²SCAN+rVV10": {"on_each_member's_sign": {"agree": 5, "disagree": 0}, "on_each_pair's_order": {"agree": 8, "disagree": 0, "too_close_to_tell": 2}, "mean_difference": -0.108, "mean_absolute_difference_as_percent_of_the_mean_size": 10.7, "mean_absolute_difference_in_changes_between_members_as_percent_of_their_mean_size": 14.7}, "rev-vdW-DF2 against r²SCAN+rVV10": {"on_each_member's_sign": {"agree": 5, "disagree": 0}, "on_each_pair's_order": {"agree": 8, "disagree": 0, "too_close_to_tell": 2}, "mean_difference": -0.004, "mean_absolute_difference_as_percent_of_the_mean_size": 5.0, "mean_absolute_difference_in_changes_between_members_as_percent_of_their_mean_size": 7.2}, "RPBE against r²SCAN+rVV10": {"on_each_member's_sign": {"agree": 5, "disagree": 0}, "on_each_pair's_order": {"agree": 8, "disagree": 0, "too_close_to_tell": 2}, "mean_difference": -0.07, "mean_absolute_difference_as_percent_of_the_mean_size": 12.9, "mean_absolute_difference_in_changes_between_members_as_percent_of_their_mean_size": 21.8}}}, {"quantity": "the atom's binding energy in the deepest minimum that was found at the opening with the sheet's atoms in their places, from the free atom (positive where it binds), in eV", "methods_and_checks": ["Plane-wave PAW DFT in our DFT code, on a neutral, free-standing sheet. r²SCAN+rVV10 (in TaS₂ and NbS₂, rev-vdW-DF2) relaxed the minima and paths, which the learned potential PET-MAD-S 1.6 proposed, and the other functionals are single points at its structures. The barriers are unchecked, as we found no measured one for a metal's passage through a known opening. Against related measurements, mostly on supported sheets or bulk crystals, r²SCAN+rVV10 missed two of our marks. Taking a top under the free atom's energy plus 0.3 eV as passable, it gave 4 of 5 reported outcomes (3 of them inferred with DFT's help), but not the only one that was blocked, Au at bilayer silica. For K on graphene it gave a binding 46% (0.46 eV) stronger, and a height just over 7% lower, than those on graphite, against marks of 25% and 7%. It met our marks on 6 bond lengths in graphene's holes (1.2% off on average; 4 are EXAFS fits of N-doped carbon powders) and on adatoms' sites and magnetism (5 of 6 right, but not Co's site). The search can miss a lower path or minimum. A second one, with other random starts and twice the effort, moved 5 of 58 random cases' barriers by over 0.1 eV: one down by 0.4 eV (53%), and four up by 8 to 14%. Another learned potential led DFT to a barrier over 0.1 eV lower in 2 of 27 (by 4 to 5%), and to such a deeper minimum in 1 of 28 (by 7% of its binding). Cells about twice as large moved 10 barriers by 0.05 eV on average (1.5% of their mean, but 45% of the smallest), and their binding energies by up to 7%, though the cases that depend most on the k-mesh weren't among them. In 4 cases VASP, on the same structures, differed by up to 0.02 eV in the barrier (at most 8%) and up to 0.13 eV in the binding energy (29% of that one)."], "members": [{"member": "O in place of one Te of the upper face", "r²SCAN+rVV10": 1.66, "HSE06+rVV10": 1.96, "rev-vdW-DF2": 1.56, "RPBE": 0.72}, {"member": "no defect", "note": "In r²SCAN+rVV10 a minimum with an atom of the sheet out of its place lies 0.29 eV deeper. The top is a crossing of two electronic states, and not a smooth saddle. Other functionals would put that crossing elsewhere, so their single points there are probably too low.", "r²SCAN+rVV10": 1.2, "HSE06+rVV10": 1.23, "rev-vdW-DF2": 1.17, "RPBE": 0.7}, {"member": "one Mo vacancy", "r²SCAN+rVV10": 4.2, "HSE06+rVV10": 4.79, "rev-vdW-DF2": 4.0, "RPBE": 3.2}, {"member": "one Te vacancy in the upper face", "r²SCAN+rVV10": 3.88, "HSE06+rVV10": 4.32, "rev-vdW-DF2": 3.7, "RPBE": 2.9}, {"member": "two Te vacancies, one in each face and as close as they can be", "r²SCAN+rVV10": 3.15, "HSE06+rVV10": 3.52, "rev-vdW-DF2": 3.05, "RPBE": 2.27}], "agreement": {"margin": 0.1, "all methods": {"on_each_member's_sign": {"agree": 5, "disagree": 0}, "on_each_pair's_order": {"agree": 9, "disagree": 0, "too_close_to_tell": 1}}, "HSE06+rVV10 against r²SCAN+rVV10": {"on_each_member's_sign": {"agree": 5, "disagree": 0}, "on_each_pair's_order": {"agree": 10, "disagree": 0}, "mean_difference": 0.346, "mean_absolute_difference_as_percent_of_the_mean_size": 12.3, "mean_absolute_difference_in_changes_between_members_as_percent_of_their_mean_size": 15.3}, "rev-vdW-DF2 against r²SCAN+rVV10": {"on_each_member's_sign": {"agree": 5, "disagree": 0}, "on_each_pair's_order": {"agree": 10, "disagree": 0}, "mean_difference": -0.122, "mean_absolute_difference_as_percent_of_the_mean_size": 4.3, "mean_absolute_difference_in_changes_between_members_as_percent_of_their_mean_size": 5.1}, "RPBE against r²SCAN+rVV10": {"on_each_member's_sign": {"agree": 5, "disagree": 0}, "on_each_pair's_order": {"agree": 9, "disagree": 0, "too_close_to_tell": 1}, "mean_difference": -0.86, "mean_absolute_difference_as_percent_of_the_mean_size": 30.5, "mean_absolute_difference_in_changes_between_members_as_percent_of_their_mean_size": 13.4}}}]}